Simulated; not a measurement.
{"formula": "VRh2Pt", "space_group": "Ama2", "property": "Bader charges", "method": {"name": "r²SCAN, with Bader's analysis of the density", "program": "our DFT code", "known_error": "In our tests on over 100 crystals, our DFT code's and VASP's mean charges of an element differed by 0.01 e in the median, and by about 0.3 e at most, in perchlorates, where our DFT code's match a calculation with all the electrons."}, "notes": ["Sites are numbered by element in the order of the structure's list, and are given only where an element's atoms differ by 0.05 e or more.", "A Bader charge is not an oxidation state: in a salt it's usually smaller, and in an alloy it also counts how the atoms share the space.", "Our own script averages the atoms' charges, and gives any maximum of the density on a bond between two like atoms of a non-metal or metalloid to those atoms.", "Electrons between the atoms, as in an electride, count as an atom's unless the density has a maximum there.", "The values leave out spin–orbit coupling."], "structure": {"cell": {"a": 4.315, "b": 9.432, "c": 5.423}, "sites": [["V", "4b", 0.25, 0.1685, 0], ["Rh", "4b", 0.25, 0.1681, 0.4913], ["Rh", "4b", 0.25, 0.4171, 0.7444], ["Pt", "4b", 0.25, 0.4143, 0.248]], "relaxed_in": "r²SCAN", "starting_structure": "a calculated one from the Open Quantum Materials Database"}, "values": {"mean_charges_e": {"V": 1.34, "Rh": -0.33, "Pt": -0.69}, "charges_of_unlike_sites_e": {"Rh1": -0.3, "Rh2": -0.35}, "mean_basin_volumes_Å3": {"V": 9.0, "Rh": 14.7, "Pt": 16.7}}, "ground_state": {"method": "r²SCAN", "program": "our DFT code", "energy_above_hull_meV_per_atom": 1, "magnetic_order": "none"}, "run_times": {"this_property": ["Our DFT code, r²SCAN single point with Bader charges (8 atoms, 864 k-points): 53 s on 4 vCPUs (Intel Xeon)."]}}